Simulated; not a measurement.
{"formula": "Ba11Ir4O24", "space_group": "I4_1/a", "property": "electric field gradients and quadrupole couplings", "method": {"name": "r²SCAN", "program": "dft", "known_error": "These runs use the DFT code's usual PAW data, as the ground state did."}, "notes": ["The gradients are for atoms at rest. Vzz is the tensor's principal value of largest size. A coupling is the size of eQVzz/h, for the isotope's tabulated quadrupole moment Q (Stone, IAEA, INDC(NDS)-0833, 2021). A site's number counts its element's sites in the structure's order.", "Spin–orbit coupling is left out, which can move the gradients at and beside Ir. In our tests it moved some heavy elements' by next to nothing, and Bi's in Bi₂Se₃ by over half.", "The gradients are those of the magnetic state, whose order, uneven filling of the orbitals or slight distortion can give a site a gradient or an asymmetry that the structure's symmetry forbids. Where it makes a site's atoms differ, the largest is given. An NQR line leaves out the hyperfine field of that order, which would split it.", "The gradient at Ir depends on how its open d shell is filled, which spin–orbit coupling, left out here, can change. In our tests on four salts of Fe with nearly degenerate d orbitals, the splittings were mostly 1.6 to 3 times too large.", "The remaining notes are on the crystal's structure and ground state.", "The magnetic orders were compared without spin–orbit coupling, which is strong on Ir, and can change which is lowest.", "r²SCAN can choose the wrong magnetic order, or give one to a crystal that really has none."], "caution": "Some of these results are doubtful; see the notes after them.", "structure": {"origin_choice": 2, "cell": {"a": 12.267, "c": 16.74}, "sites": [["Ba", "4a", 0, 0.25, 0.125], ["Ba", "8e", 0, 0.25, 0.3606], ["Ba", "16f", 0.028, 0.0408, 0.7199], ["Ba", "16f", 0.2085, 0.014, 0.1353], ["Ir", "8c", 0, 0, 0], ["Ir", "8d", 0, 0, 0.5], ["O", "16f", 0.0112, 0.4875, 0.1148], ["O", "16f", 0.0732, 0.4261, 0.5835], ["O", "16f", 0.0957, 0.1183, 0.4819], ["O", "16f", 0.0988, 0.4347, 0.4243], ["O", "16f", 0.1127, 0.3872, 0.9881], ["O", "16f", 0.1112, 0.1113, 0.0025]], "relaxed_in": "r²SCAN", "starting_structure": "a guess, made by putting other elements into another crystal's structure, and relaxing or resizing it with learned potentials"}, "values": {"sites": {"Ba1": {"Vzz_1e21_V_per_m2": 4.77, "asymmetry": 0.0, "isotope": "137Ba", "quadrupole_coupling_size_MHz": 27.2, "highest_NQR_line_MHz": 13.6}, "Ba2": {"Vzz_1e21_V_per_m2": -3.24, "asymmetry": 0.78, "isotope": "137Ba", "quadrupole_coupling_size_MHz": 18.5, "highest_NQR_line_MHz": 10.1}, "Ba3": {"Vzz_1e21_V_per_m2": 9.17, "asymmetry": 0.83, "isotope": "137Ba", "quadrupole_coupling_size_MHz": 52.4, "highest_NQR_line_MHz": 29.0}, "Ba4": {"Vzz_1e21_V_per_m2": 8.15, "asymmetry": 0.96, "isotope": "137Ba", "quadrupole_coupling_size_MHz": 46.5, "highest_NQR_line_MHz": 26.6}, "Ir1": {"Vzz_1e21_V_per_m2": 9.69, "asymmetry": 0.18, "Vzz_axis": "towards a neighbouring O", "isotope": "191Ir", "quadrupole_coupling_size_MHz": 191, "highest_NQR_line_MHz": 96.1}, "Ir2": {"Vzz_1e21_V_per_m2": -24.4, "asymmetry": 0.69, "Vzz_axis": "at 71° to its shortest bond (to O)", "isotope": "191Ir", "quadrupole_coupling_size_MHz": 480, "highest_NQR_line_MHz": 259}, "O1": {"Vzz_1e21_V_per_m2": 6.69, "asymmetry": 0.23, "isotope": "17O", "quadrupole_coupling_size_MHz": 4.14, "highest_NQR_line_MHz": 1.23}, "O2": {"Vzz_1e21_V_per_m2": -5.79, "asymmetry": 0.85, "isotope": "17O", "quadrupole_coupling_size_MHz": 3.59, "highest_NQR_line_MHz": 0.972}, "O3": {"Vzz_1e21_V_per_m2": 5.24, "asymmetry": 0.98, "isotope": "17O", "quadrupole_coupling_size_MHz": 3.24, "highest_NQR_line_MHz": 0.861}, "O4": {"Vzz_1e21_V_per_m2": 6.53, "asymmetry": 0.22, "isotope": "17O", "quadrupole_coupling_size_MHz": 4.04, "highest_NQR_line_MHz": 1.2}, "O5": {"Vzz_1e21_V_per_m2": 8.15, "asymmetry": 0.08, "isotope": "17O", "quadrupole_coupling_size_MHz": 5.05, "highest_NQR_line_MHz": 1.51}, "O6": {"Vzz_1e21_V_per_m2": 6.42, "asymmetry": 0.27, "isotope": "17O", "quadrupole_coupling_size_MHz": 3.97, "highest_NQR_line_MHz": 1.18}}}, "ground_state": {"method": "r²SCAN", "program": "dft", "energy_above_hull_meV_per_atom": 0, "magnetic_order": "antiferromagnetic", "kind_of_order_is_decided_in_this_method": false}, "notes_on_the_results": {"notes": ["By Löwdin's projections in the DFT code, Ir1's d orbitals hold 6.56 electrons, and dxy + dx²−y² − (dxz + dyz)/2 − dz² is −0.01, with z along the axis of Vzz; Ir2's d orbitals hold 6.44 electrons, and dxy + dx²−y² − (dxz + dyz)/2 − dz² is −0.27, with z along the axis of Vzz. These counts move charge from anions to cations, so they compare only between sites with like neighbours, and to about 0.03 electron. A positive imbalance makes Vzz more positive, but uneven p orbitals, which aren't counted, often outweigh it.", "The gradient at Ir1 and Ir2 is less sure than the known error says.", "Where the asymmetry is near 1, Vzz's sign and axis say little.", "The remaining notes are on the crystal's structure and ground state.", "The magnetic order is undecided, since the lowest states are too close to rank with confidence.", "Without a U, the gap in r²SCAN of a compound with moments on an open d shell can be several times too narrow."]}, "run_times": {"this_property": ["r²SCAN single point with electric field gradients (78 atoms, 75 k-points, spin-polarised): 9.1 min on 16 vCPUs (Intel Xeon).", "r²SCAN single point with electric field gradients on a coarser k-mesh as a check (78 atoms, 4×4×4 k-mesh, spin-polarised): 11 min on 16 vCPUs (Intel Xeon).", "r²SCAN single point (78 atoms, 4×4×4 k-mesh, spin-polarised): 13 min on 16 vCPUs (AMD EPYC).", "Together these used 8.8 vCPU-hours."]}}